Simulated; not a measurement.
{"material": "amorphous Er₂Mg₂O₅ on GaN", "family": "amorphous insulators on GaN and silicon carbide", "design": {"channel": "GaN", "host": "Mg", "guest": "Er", "share": 0.5, "nitrogen": 0}, "what": "one periodic stack of amorphous Er₂Mg₂O₅ and GaN(0001), with two interfaces", "formula": "Er26Ga120Mg26H18N120O74", "method": "Quenched from the melt with the learned potential PET-MAD, and partly relaxed in r²SCAN (our DFT code) with the channel's inner planes held. The barriers use this stack's line-up, HSE06 edges for the channel, and dielectric-dependent PBE0 edges for the vibrating glass. The channel is two mirrored halves, whose backs are capped with hydrogen and face each other across a gap.", "check_against_measurements": {"summary": "Barriers for holes were compared with 18 photoemission values from three groups, mostly of simple oxides on GaN. A change of insulator within one group's values was 0.63 eV off, against 1.03 eV for predicting no change, but among the metal oxides alone it was hardly better than predicting no change. Barriers for electrons failed the same check (1.6 eV off, no better than no change), and oxynitrides, the interface's own dipole and the other properties are unchecked.", "properties": {"barrier for holes": {"bar": "missed, with an error in a change of 0.63 eV, where 0.5 was allowed and predicting no change gives 1.03", "least_change_taken_as_resolved": "0.65 eV"}}, "failed": {"barrier for electrons": "an error in a change of 1.63 eV, against a bar of 0.50 and 1.60 for predicting no change"}}, "known_limit": "Against 12 measured cases on GaN and SiC, ten of this method's conduction edges were within about 0.8 eV, as often high as low. MgO's was about 3 eV too low, and that of an oxide of Al and Ti 1.5 eV too high. So a change in the barrier for electrons between insulators was no better than predicting none. Where our DFT code holds a lanthanide's 4f shell in the core, it uses pslibrary's PAW files with an added f projector. That projector was set by agreement with VASP, so a repeat in VASP isn't wholly independent.", "caveats": ["The learned potential treated Er as Y. DFT has Er with its 4f shell in the core, so the edges leave out any 4f levels.", "By our own rule, a cell is partly crystallised if its cations' strongest Bragg peak is over half a perfect crystal's. Glassy ones have 0.15 to 0.4 of it, and some lie between.", "The hybrid's gaps of these glasses can miss those of real films by about 2 eV either way. Silica's is 9.9 eV against a measured 8.9 (Afanas'ev and Stesmans, 2000), and MgO's barriers on GaN are 2.3 eV for holes and 0.1 for electrons, against a measured 1.2 and 2.8 (Supardan and colleagues, 2019)."], "against_photoemission": "This very pair wasn't compared. In the check's MgO on GaN, the insulator's conduction edge over the channel's valence edge is 2.91 eV below one group's measured value, and the barrier for holes is 1.12 eV above one group's measured value. This design may miss by another amount.", "quench_ps": 13.8, "partly_crystallised": false, "strongest_bragg_peak_of_the_cations": 0.477, "barriers_ev": {"electrons": 0.89, "holes": 1.646}, "r2scan_gap_at_one_k_point_ev": 2.153, "largest_force_left_ev_angstrom": 0.05, "structure_from_learned_potential": {"lattice_angstrom": [[9.567, 5.524, 0.0], [-9.567, 5.524, 0.0], [0.0, 0.0, 47.355]], "sites_fractional": [["Ga", 0.9992, 0.5025, 0.5905], ["Ga", 0.165, 0.8357, 0.5919], ["Ga", 0.998, 0.0011, 0.5944], ["Ga", 0.166, 0.3292, 0.5897], ["Ga", 0.3272, 0.6618, 0.5932], ["Ga", 0.333, 0.1669, 0.593], ["Ga", 0.5053, 0.501, 0.5911], ["Ga", 0.6631, 0.8337, 0.594], ["Ga", 0.4986, 0.002, 0.5929], ["Ga", 0.6702, 0.3361, 0.5948], ["Ga", 0.8365, 0.6686, 0.5911], ["Ga", 0.8272, 0.1621, 0.5937], ["N", 0.1671, 0.669, 0.5786], ["N", 0.3336, 0.0022, 0.5786], ["N", 0.1653, 0.1624, 0.5786], ["N", 0.3343, 0.499, 0.5787], ["N", 0.4964, 0.8314, 0.5799], ["N", 0.5015, 0.3319, 0.5793], ["N", 0.6686, 0.6711, 0.579], ["N", 0.8301, 0.998, 0.5799], ["N", 0.6659, 0.1682, 0.5797], ["N", 0.8314, 0.5, 0.578], ["N", 0.9992, 0.8374, 0.5783], ["N", 0.9969, 0.3302, 0.5792], ["Ga", 0.1673, 0.6675, 0.5375], ["Ga", 0.3336, 0.0005, 0.5378], ["Ga", 0.1664, 0.1649, 0.5376], ["Ga", 0.3339, 0.5005, 0.5375], ["Ga", 0.4998, 0.8331, 0.5384], ["Ga", 0.5005, 0.3326, 0.538], ["Ga", 0.6672, 0.668, 0.5377], ["Ga", 0.8331, 0.9995, 0.5384], ["Ga", 0.6666, 0.1672, 0.5383], ["Ga", 0.8323, 0.4995, 0.5374], ["Ga", 0.0001, 0.8344, 0.5376], ["Ga", 0.9988, 0.3323, 0.5377], ["N", 0.0, 0.5, 0.5241], ["N", 0.1667, 0.8333, 0.5241], ["N", 0.0, 0.0, 0.5241], ["N", 0.1667, 0.3333, 0.5241], ["N", 0.3333, 0.6667, 0.5241], ["N", 0.3333, 0.1667, 0.5241], ["N", 0.5, 0.5, 0.5241], ["N", 0.6667, 0.8333, 0.5241], ["N", 0.5, 0.0, 0.5241], ["N", 0.6667, 0.3333, 0.5241], ["N", 0.8333, 0.6667, 0.5241], ["N", 0.8333, 0.1667, 0.5241], ["Ga", 0.0, 0.5, 0.4828], ["Ga", 0.1667, 0.8333, 0.4828], ["Ga", 0.0, 0.0, 0.4828], ["Ga", 0.1667, 0.3333, 0.4828], ["Ga", 0.3333, 0.6667, 0.4828], ["Ga", 0.3333, 0.1667, 0.4828], ["Ga", 0.5, 0.5, 0.4828], ["Ga", 0.6667, 0.8333, 0.4828], ["Ga", 0.5, 0.0, 0.4828], ["Ga", 0.6667, 0.3333, 0.4828], ["Ga", 0.8333, 0.6667, 0.4828], ["Ga", 0.8333, 0.1667, 0.4828], ["N", 0.1667, 0.6667, 0.4693], ["N", 0.3333, 1.0, 0.4693], ["N", 0.1667, 0.1667, 0.4693], ["N", 0.3333, 0.5, 0.4693], ["N", 0.5, 0.8333, 0.4693], ["N", 0.5, 0.3333, 0.4693], ["N", 0.6667, 0.6667, 0.4693], ["N", 0.8333, 1.0, 0.4693], ["N", 0.6667, 0.1667, 0.4693], ["N", 0.8333, 0.5, 0.4693], ["N", 0.0, 0.8333, 0.4693], ["N", 1.0, 0.3333, 0.4693], ["Ga", 0.1667, 0.6667, 0.428], ["Ga", 0.3333, 1.0, 0.428], ["Ga", 0.1667, 0.1667, 0.428], ["Ga", 0.3333, 0.5, 0.428], ["Ga", 0.5, 0.8333, 0.428], ["Ga", 0.5, 0.3333, 0.428], ["Ga", 0.6667, 0.6667, 0.428], ["Ga", 0.8333, 1.0, 0.428], ["Ga", 0.6667, 0.1667, 0.428], ["Ga", 0.8333, 0.5, 0.428], ["Ga", 0.0, 0.8333, 0.428], ["Ga", 1.0, 0.3333, 0.428], ["N", 0.0, 0.5, 0.4144], ["N", 0.1667, 0.8333, 0.4144], ["N", 0.0, 0.0, 0.4144], ["N", 0.1667, 0.3333, 0.4144], ["N", 0.3333, 0.6667, 0.4144], ["N", 0.3333, 0.1667, 0.4144], ["N", 0.5, 0.5, 0.4144], ["N", 0.6667, 0.8333, 0.4144], ["N", 0.5, 0.0, 0.4144], ["N", 0.6667, 0.3333, 0.4144], ["N", 0.8333, 0.6667, 0.4144], ["N", 0.8333, 0.1667, 0.4144], ["Ga", 0.0, 0.5, 0.3731], ["Ga", 0.1667, 0.8333, 0.3731], ["Ga", 0.0, 0.0, 0.3731], ["Ga", 0.1667, 0.3333, 0.3731], ["Ga", 0.3333, 0.6667, 0.3731], ["Ga", 0.3333, 0.1667, 0.3731], ["Ga", 0.5, 0.5, 0.3731], ["Ga", 0.6667, 0.8333, 0.3731], ["Ga", 0.5, 0.0, 0.3731], ["Ga", 0.6667, 0.3333, 0.3731], ["Ga", 0.8333, 0.6667, 0.3731], ["Ga", 0.8333, 0.1667, 0.3731], ["N", 0.1667, 0.6667, 0.3596], ["N", 0.3333, 1.0, 0.3596], ["N", 0.1667, 0.1667, 0.3596], ["N", 0.3333, 0.5, 0.3596], ["N", 0.5, 0.8333, 0.3596], ["N", 0.5, 0.3333, 0.3596], ["N", 0.6667, 0.6667, 0.3596], ["N", 0.8333, 1.0, 0.3596], ["N", 0.6667, 0.1667, 0.3596], ["N", 0.8333, 0.5, 0.3596], ["N", 0.0, 0.8333, 0.3596], ["N", 1.0, 0.3333, 0.3596], ["H", 0.3333, 1.0, 0.3381], ["H", 0.1667, 0.1667, 0.3381], ["H", 0.3333, 0.5, 0.3381], ["H", 0.5, 0.8333, 0.3381], ["H", 0.6667, 0.6667, 0.3381], ["H", 0.6667, 0.1667, 0.3381], ["H", 0.8333, 0.5, 0.3381], ["H", 0.0, 0.8333, 0.3381], ["H", 1.0, 0.3333, 0.3381], ["Ga", 0.002, 0.5008, 0.9993], ["Ga", 0.1679, 0.8342, 0.0023], ["Ga", 0.0019, 0.0026, 0.9993], ["Ga", 0.1694, 0.3351, 0.9985], ["Ga", 0.3364, 0.6733, 0.9988], ["Ga", 0.3331, 0.1656, 0.001], ["Ga", 0.4955, 0.496, 0.9982], ["Ga", 0.6664, 0.836, 0.9993], ["Ga", 0.5061, 0.0032, 0.9998], ["Ga", 0.6686, 0.336, 0.9986], ["Ga", 0.8354, 0.6677, 0.0083], ["Ga", 0.8348, 0.1686, 0.9987], ["N", 0.1672, 0.6654, 0.0139], ["N", 0.337, 0.0018, 0.0145], ["N", 0.1676, 0.1689, 0.0136], ["N", 0.3347, 0.5034, 0.0126], ["N", 0.5025, 0.8348, 0.014], ["N", 0.501, 0.335, 0.0131], ["N", 0.6647, 0.6649, 0.0122], ["N", 0.8333, 0.0002, 0.0132], ["N", 0.671, 0.1724, 0.0132], ["N", 0.8359, 0.5007, 0.0141], ["N", 0.0001, 0.8362, 0.0147], ["N", 0.0028, 0.3347, 0.0129], ["Ga", 0.167, 0.6657, 0.0548], ["Ga", 0.3349, 0.0009, 0.0551], ["Ga", 0.167, 0.1676, 0.0546], ["Ga", 0.333, 0.5003, 0.054], ["Ga", 0.4998, 0.8335, 0.0547], ["Ga", 0.5004, 0.3337, 0.0544], ["Ga", 0.6638, 0.6664, 0.0551], ["Ga", 0.8334, 0.0004, 0.0543], ["Ga", 0.6675, 0.1672, 0.0543], ["Ga", 0.8337, 0.4975, 0.0556], ["Ga", 0.002, 0.836, 0.0561], ["Ga", 0.0006, 0.3331, 0.0541], ["N", 0.0, 0.5, 0.0684], ["N", 0.1667, 0.8333, 0.0684], ["N", 0.0, 0.0, 0.0684], ["N", 0.1667, 0.3333, 0.0684], ["N", 0.3333, 0.6667, 0.0684], ["N", 0.3333, 0.1667, 0.0684], ["N", 0.5, 0.5, 0.0684], ["N", 0.6667, 0.8333, 0.0684], ["N", 0.5, 0.0, 0.0684], ["N", 0.6667, 0.3333, 0.0684], ["N", 0.8333, 0.6667, 0.0684], ["N", 0.8333, 0.1667, 0.0684], ["Ga", 0.0, 0.5, 0.1097], ["Ga", 0.1667, 0.8333, 0.1097], ["Ga", 0.0, 0.0, 0.1097], ["Ga", 0.1667, 0.3333, 0.1097], ["Ga", 0.3333, 0.6667, 0.1097], ["Ga", 0.3333, 0.1667, 0.1097], ["Ga", 0.5, 0.5, 0.1097], ["Ga", 0.6667, 0.8333, 0.1097], ["Ga", 0.5, 0.0, 0.1097], ["Ga", 0.6667, 0.3333, 0.1097], ["Ga", 0.8333, 0.6667, 0.1097], ["Ga", 0.8333, 0.1667, 0.1097], ["N", 0.1667, 0.6667, 0.1232], ["N", 0.3333, 1.0, 0.1232], ["N", 0.1667, 0.1667, 0.1232], ["N", 0.3333, 0.5, 0.1232], ["N", 0.5, 0.8333, 0.1232], ["N", 0.5, 0.3333, 0.1232], ["N", 0.6667, 0.6667, 0.1232], ["N", 0.8333, 1.0, 0.1232], ["N", 0.6667, 0.1667, 0.1232], ["N", 0.8333, 0.5, 0.1232], ["N", 0.0, 0.8333, 0.1232], ["N", 1.0, 0.3333, 0.1232], ["Ga", 0.1667, 0.6667, 0.1645], ["Ga", 0.3333, 1.0, 0.1645], ["Ga", 0.1667, 0.1667, 0.1645], ["Ga", 0.3333, 0.5, 0.1645], ["Ga", 0.5, 0.8333, 0.1645], ["Ga", 0.5, 0.3333, 0.1645], ["Ga", 0.6667, 0.6667, 0.1645], ["Ga", 0.8333, 1.0, 0.1645], ["Ga", 0.6667, 0.1667, 0.1645], ["Ga", 0.8333, 0.5, 0.1645], ["Ga", 0.0, 0.8333, 0.1645], ["Ga", 1.0, 0.3333, 0.1645], ["N", 0.0, 0.5, 0.178], ["N", 0.1667, 0.8333, 0.178], ["N", 0.0, 0.0, 0.178], ["N", 0.1667, 0.3333, 0.178], ["N", 0.3333, 0.6667, 0.178], ["N", 0.3333, 0.1667, 0.178], ["N", 0.5, 0.5, 0.178], ["N", 0.6667, 0.8333, 0.178], ["N", 0.5, 0.0, 0.178], ["N", 0.6667, 0.3333, 0.178], ["N", 0.8333, 0.6667, 0.178], ["N", 0.8333, 0.1667, 0.178], ["Ga", 0.0, 0.5, 0.2194], ["Ga", 0.1667, 0.8333, 0.2194], ["Ga", 0.0, 0.0, 0.2194], ["Ga", 0.1667, 0.3333, 0.2194], ["Ga", 0.3333, 0.6667, 0.2194], ["Ga", 0.3333, 0.1667, 0.2194], ["Ga", 0.5, 0.5, 0.2194], ["Ga", 0.6667, 0.8333, 0.2194], ["Ga", 0.5, 0.0, 0.2194], ["Ga", 0.6667, 0.3333, 0.2194], ["Ga", 0.8333, 0.6667, 0.2194], ["Ga", 0.8333, 0.1667, 0.2194], ["N", 0.1667, 0.6667, 0.2329], ["N", 0.3333, 1.0, 0.2329], ["N", 0.1667, 0.1667, 0.2329], ["N", 0.3333, 0.5, 0.2329], ["N", 0.5, 0.8333, 0.2329], ["N", 0.5, 0.3333, 0.2329], ["N", 0.6667, 0.6667, 0.2329], ["N", 0.8333, 1.0, 0.2329], ["N", 0.6667, 0.1667, 0.2329], ["N", 0.8333, 0.5, 0.2329], ["N", 0.0, 0.8333, 0.2329], ["N", 1.0, 0.3333, 0.2329], ["H", 0.3333, 1.0, 0.2544], ["H", 0.1667, 0.1667, 0.2544], ["H", 0.3333, 0.5, 0.2544], ["H", 0.5, 0.8333, 0.2544], ["H", 0.6667, 0.6667, 0.2544], ["H", 0.6667, 0.1667, 0.2544], ["H", 0.8333, 0.5, 0.2544], ["H", 0.0, 0.8333, 0.2544], ["H", 1.0, 0.3333, 0.2544], ["Er", 0.0064, 0.3366, 0.9332], ["Er", 0.8418, 0.0001, 0.9351], ["O", 0.3756, 0.8391, 0.6812], ["O", 0.9578, 0.8847, 0.7313], ["O", 0.5441, 0.202, 0.9008], ["O", 0.7099, 0.9198, 0.7669], ["O", 0.2283, 0.5157, 0.7242], ["O", 0.8252, 0.5913, 0.7402], ["Mg", 0.6944, 0.1595, 0.8946], ["O", 0.6648, 0.9782, 0.9055], ["Er", 0.3277, 0.5953, 0.873], ["Er", 0.4959, 0.3099, 0.9337], ["O", 0.4937, 0.671, 0.9089], ["Mg", 0.8298, 0.4774, 0.9332], ["O", 0.4249, 0.7621, 0.7704], ["O", 0.6757, 0.9779, 0.7074], ["Mg", 0.7871, 0.5925, 0.8242], ["O", 0.342, 0.6858, 0.9599], ["O", 0.2906, 0.2683, 0.7334], ["O", 0.327, 0.8841, 0.9138], ["Mg", 0.3375, 0.5696, 0.7603], ["Er", 0.6733, 0.8369, 0.8722], ["O", 0.1867, 0.5201, 0.9114], ["O", 0.2838, 0.1847, 0.9058], ["O", 0.1547, 0.5622, 0.8444], ["O", 0.0107, 0.1836, 0.6851], ["O", 0.3248, 0.6412, 0.6325], ["Mg", 0.3632, 0.4495, 0.7119], ["O", 0.3345, 0.3724, 0.6751], ["O", 0.6692, 0.495, 0.9107], ["O", 0.8249, 0.1518, 0.6331], ["Er", 0.437, 0.1864, 0.7383], ["O", 0.6747, 0.5247, 0.6805], ["O", 0.805, 0.7555, 0.8456], ["O", 0.3917, 0.0622, 0.8393], ["O", 0.9661, 0.6587, 0.9169], ["Mg", 0.1698, 0.172, 0.6541], ["Er", 0.9429, 0.759, 0.881], ["O", 0.4846, 0.989, 0.6315], ["O", 0.9956, 0.0115, 0.6339], ["Mg", 0.0644, 0.6285, 0.8197], ["Mg", 0.6833, 0.6721, 0.6476], ["O", 0.659, 0.0973, 0.8008], ["O", 0.9927, 0.4987, 0.9603], ["O", 0.9918, 0.2789, 0.8496], ["O", 0.5191, 0.5099, 0.6302], ["Mg", 0.1664, 0.1605, 0.9405], ["O", 0.1608, 0.0252, 0.6837], ["O", 0.9006, 0.569, 0.795], ["Er", 0.3401, 0.041, 0.8839], ["O", 0.1721, 0.323, 0.629], ["O", 0.6467, 0.8264, 0.6347], ["O", 0.3295, 0.1562, 0.9619], ["Er", 0.811, 0.9947, 0.6651], ["O", 0.682, 0.3549, 0.6336], ["Mg", 0.4677, 0.8186, 0.6457], ["Mg", 0.3324, 0.5257, 0.9405], ["O", 0.6182, 0.4162, 0.8305], ["Mg", 0.9167, 0.9419, 0.8259], ["Er", 0.7026, 0.1207, 0.7558], ["Er", 0.5498, 0.2166, 0.8114], ["O", 0.1846, 0.3412, 0.959], ["O", 0.9923, 0.4459, 0.6865], ["Er", 0.1996, 0.9859, 0.817], ["O", 0.9748, 0.8975, 0.791], ["O", 0.1547, 0.8531, 0.6297], ["O", 0.6992, 0.2222, 0.854], ["Er", 0.3181, 0.9884, 0.6562], ["Mg", 0.808, 0.1655, 0.8329], ["O", 0.0314, 0.7188, 0.6789], ["Mg", 0.802, 0.4401, 0.7629], ["Mg", 0.9927, 0.8432, 0.6501], ["O", 0.8488, 0.1716, 0.9603], ["O", 0.1674, 0.8382, 0.9647], ["Mg", 0.5052, 0.8589, 0.9359], ["O", 0.5193, 0.6238, 0.7299], ["O", 0.7681, 0.9759, 0.8355], ["Er", 0.192, 0.2265, 0.7777], ["Er", 0.7354, 0.677, 0.7138], ["O", 0.2382, 0.43, 0.7887], ["Mg", 0.0957, 0.1075, 0.7134], ["Er", 0.9985, 0.7481, 0.7647], ["Er", 0.0033, 0.3309, 0.6491], ["O", 0.8771, 0.3254, 0.7501], ["O", 0.1165, 0.9552, 0.8632], ["Er", 0.0217, 0.3282, 0.7215], ["O", 0.4838, 0.493, 0.9584], ["O", 0.2852, 0.3984, 0.8585], ["Er", 0.863, 0.5263, 0.6587], ["O", 0.9943, 0.4974, 0.6288], ["O", 0.617, 0.2795, 0.7649], ["Mg", 0.3359, 0.9885, 0.9499], ["O", 0.6634, 0.8284, 0.9602], ["O", 0.8439, 0.6761, 0.63], ["O", 0.1681, 0.7865, 0.7328], ["O", 0.014, 0.1529, 0.7483], ["Er", 0.157, 0.6892, 0.9346], ["O", 0.855, 0.3556, 0.9033], ["O", 0.9051, 0.566, 0.8551], ["O", 0.0082, 0.0076, 0.9611], ["Mg", 0.1648, 0.4003, 0.8273], ["Er", 0.5102, 0.3349, 0.6599], ["Mg", 0.3148, 0.8495, 0.7621], ["Er", 0.1798, 0.6607, 0.6967], ["Mg", 0.8969, 0.9617, 0.7606], ["O", 0.4755, 0.005, 0.7415], ["Er", 0.1319, 0.1926, 0.8707], ["O", 0.1102, 0.1336, 0.8219], ["O", 0.6785, 0.374, 0.9611], ["Mg", 0.0766, 0.8577, 0.7063], ["Mg", 0.5653, 0.8203, 0.7374], ["Mg", 0.5188, 0.0071, 0.7004], ["Mg", 0.9816, 0.4373, 0.8681], ["Er", 0.6539, 0.659, 0.9322], ["O", 0.3326, 0.1317, 0.7828], ["O", 0.1815, 0.7987, 0.7955], ["O", 0.5061, 0.0012, 0.9617], ["O", 0.4917, 0.7528, 0.8453], ["Er", 0.6854, 0.3933, 0.8718], ["O", 0.4798, 0.1595, 0.6915], ["O", 0.0205, 0.1662, 0.9114], ["O", 0.8133, 0.8244, 0.9053], ["Er", 0.576, 0.87, 0.8064], ["O", 0.8211, 0.8127, 0.6765], ["O", 0.3335, 0.1726, 0.6328], ["Mg", 0.3422, 0.4824, 0.6424]]}, "structure_after_r2scan": {"lattice_angstrom": [[9.567, 5.524, 0.0], [-9.567, 5.524, 0.0], [0.0, 0.0, 47.355]], "sites_fractional": [["Ga", 0.9985, 0.5015, 0.5909], ["Ga", 0.1647, 0.8355, 0.5925], ["Ga", 0.9956, 0.9986, 0.5938], ["Ga", 0.1658, 0.3297, 0.5899], ["Ga", 0.3279, 0.661, 0.5938], ["Ga", 0.3341, 0.1667, 0.593], ["Ga", 0.5034, 0.4999, 0.5923], ["Ga", 0.6625, 0.8334, 0.5948], ["Ga", 0.4975, 0.0005, 0.5933], ["Ga", 0.6695, 0.3351, 0.5953], ["Ga", 0.8353, 0.6668, 0.5913], ["Ga", 0.8276, 0.1615, 0.5942], ["N", 0.1672, 0.6685, 0.5792], ["N", 0.333, 0.0014, 0.5788], ["N", 0.1652, 0.1621, 0.579], ["N", 0.3342, 0.4985, 0.5789], ["N", 0.4963, 0.8307, 0.5802], ["N", 0.5018, 0.3326, 0.5797], ["N", 0.667, 0.6696, 0.5797], ["N", 0.8287, 0.9972, 0.5799], ["N", 0.6656, 0.1673, 0.5803], ["N", 0.8306, 0.4987, 0.5783], ["N", 0.9985, 0.8354, 0.5785], ["N", 0.9966, 0.3297, 0.5793], ["Ga", 0.1674, 0.6676, 0.5379], ["Ga", 0.3335, 0.0004, 0.5379], ["Ga", 0.1665, 0.165, 0.5378], ["Ga", 0.3341, 0.5006, 0.5377], ["Ga", 0.4997, 0.833, 0.5386], ["Ga", 0.5007, 0.333, 0.5383], ["Ga", 0.6669, 0.6678, 0.5381], ["Ga", 0.8326, 0.9994, 0.5384], ["Ga", 0.6666, 0.1672, 0.5386], ["Ga", 0.8321, 0.4993, 0.5376], ["Ga", 0.0, 0.8341, 0.5377], ["Ga", 0.9987, 0.3322, 0.5378], ["N", 0.0, 0.5, 0.5241], ["N", 0.1667, 0.8333, 0.5241], ["N", 0.0, 0.0, 0.5241], ["N", 0.1667, 0.3333, 0.5241], ["N", 0.3333, 0.6667, 0.5241], ["N", 0.3333, 0.1667, 0.5241], ["N", 0.5, 0.5, 0.5241], ["N", 0.6667, 0.8333, 0.5241], ["N", 0.5, 0.0, 0.5241], ["N", 0.6667, 0.3333, 0.5241], ["N", 0.8333, 0.6667, 0.5241], ["N", 0.8333, 0.1667, 0.5241], ["Ga", 0.0, 0.5, 0.4828], ["Ga", 0.1667, 0.8333, 0.4828], ["Ga", 0.0, 0.0, 0.4828], ["Ga", 0.1667, 0.3333, 0.4828], ["Ga", 0.3333, 0.6667, 0.4828], ["Ga", 0.3333, 0.1667, 0.4828], ["Ga", 0.5, 0.5, 0.4828], ["Ga", 0.6667, 0.8333, 0.4828], ["Ga", 0.5, 0.0, 0.4828], ["Ga", 0.6667, 0.3333, 0.4828], ["Ga", 0.8333, 0.6667, 0.4828], ["Ga", 0.8333, 0.1667, 0.4828], ["N", 0.1667, 0.6667, 0.4693], ["N", 0.3333, 1.0, 0.4693], ["N", 0.1667, 0.1667, 0.4693], ["N", 0.3333, 0.5, 0.4693], ["N", 0.5, 0.8333, 0.4693], ["N", 0.5, 0.3333, 0.4693], ["N", 0.6667, 0.6667, 0.4693], ["N", 0.8333, 1.0, 0.4693], ["N", 0.6667, 0.1667, 0.4693], ["N", 0.8333, 0.5, 0.4693], ["N", 0.0, 0.8333, 0.4693], ["N", 1.0, 0.3333, 0.4693], ["Ga", 0.1667, 0.6667, 0.428], ["Ga", 0.3333, 1.0, 0.428], ["Ga", 0.1667, 0.1667, 0.428], ["Ga", 0.3333, 0.5, 0.428], ["Ga", 0.5, 0.8333, 0.428], ["Ga", 0.5, 0.3333, 0.428], ["Ga", 0.6667, 0.6667, 0.428], ["Ga", 0.8333, 1.0, 0.428], ["Ga", 0.6667, 0.1667, 0.428], ["Ga", 0.8333, 0.5, 0.428], ["Ga", 0.0, 0.8333, 0.428], ["Ga", 1.0, 0.3333, 0.428], ["N", 0.0, 0.5, 0.4144], ["N", 0.1667, 0.8333, 0.4144], ["N", 0.0, 0.0, 0.4144], ["N", 0.1667, 0.3333, 0.4144], ["N", 0.3333, 0.6667, 0.4144], ["N", 0.3333, 0.1667, 0.4144], ["N", 0.5, 0.5, 0.4144], ["N", 0.6667, 0.8333, 0.4144], ["N", 0.5, 0.0, 0.4144], ["N", 0.6667, 0.3333, 0.4144], ["N", 0.8333, 0.6667, 0.4144], ["N", 0.8333, 0.1667, 0.4144], ["Ga", 0.0, 0.5, 0.3731], ["Ga", 0.1667, 0.8333, 0.3731], ["Ga", 0.0, 0.0, 0.3731], ["Ga", 0.1667, 0.3333, 0.3731], ["Ga", 0.3333, 0.6667, 0.3731], ["Ga", 0.3333, 0.1667, 0.3731], ["Ga", 0.5, 0.5, 0.3731], ["Ga", 0.6667, 0.8333, 0.3731], ["Ga", 0.5, 0.0, 0.3731], ["Ga", 0.6667, 0.3333, 0.3731], ["Ga", 0.8333, 0.6667, 0.3731], ["Ga", 0.8333, 0.1667, 0.3731], ["N", 0.1667, 0.6667, 0.3596], ["N", 0.3333, 1.0, 0.3596], ["N", 0.1667, 0.1667, 0.3596], ["N", 0.3333, 0.5, 0.3596], ["N", 0.5, 0.8333, 0.3596], ["N", 0.5, 0.3333, 0.3596], ["N", 0.6667, 0.6667, 0.3596], ["N", 0.8333, 1.0, 0.3596], ["N", 0.6667, 0.1667, 0.3596], ["N", 0.8333, 0.5, 0.3596], ["N", 0.0, 0.8333, 0.3596], ["N", 1.0, 0.3333, 0.3596], ["H", 0.3333, 1.0, 0.3381], ["H", 0.1667, 0.1667, 0.3381], ["H", 0.3333, 0.5, 0.3381], ["H", 0.5, 0.8333, 0.3381], ["H", 0.6667, 0.6667, 0.3381], ["H", 0.6667, 0.1667, 0.3381], ["H", 0.8333, 0.5, 0.3381], ["H", 0.0, 0.8333, 0.3381], ["H", 1.0, 0.3333, 0.3381], ["Ga", 0.003, 0.5013, 0.9989], ["Ga", 0.1683, 0.8339, 0.0018], ["Ga", 0.0023, 0.0025, 0.9988], ["Ga", 0.1699, 0.3359, 0.9982], ["Ga", 0.3365, 0.6734, 0.9983], ["Ga", 0.334, 0.1659, 0.0006], ["Ga", 0.4958, 0.4963, 0.9976], ["Ga", 0.6674, 0.8361, 0.9987], ["Ga", 0.5064, 0.0029, 0.9993], ["Ga", 0.6689, 0.3361, 0.9984], ["Ga", 0.8357, 0.6677, 0.0079], ["Ga", 0.8353, 0.1683, 0.9981], ["N", 0.1679, 0.6656, 0.0136], ["N", 0.3376, 0.0019, 0.0141], ["N", 0.1684, 0.1695, 0.0131], ["N", 0.3354, 0.5039, 0.0122], ["N", 0.5031, 0.8346, 0.0134], ["N", 0.5015, 0.3355, 0.0129], ["N", 0.6649, 0.6651, 0.0119], ["N", 0.8339, 0.0004, 0.0128], ["N", 0.6715, 0.1719, 0.0128], ["N", 0.8367, 0.5006, 0.0138], ["N", 0.0011, 0.8366, 0.0144], ["N", 0.003, 0.3347, 0.0125], ["Ga", 0.1672, 0.6658, 0.0546], ["Ga", 0.335, 0.0009, 0.0549], ["Ga", 0.167, 0.1677, 0.0543], ["Ga", 0.333, 0.5005, 0.0538], ["Ga", 0.4998, 0.8335, 0.0544], ["Ga", 0.5002, 0.3337, 0.0542], ["Ga", 0.6637, 0.6664, 0.0549], ["Ga", 0.8334, 0.0005, 0.054], ["Ga", 0.6675, 0.1671, 0.0541], ["Ga", 0.8339, 0.4976, 0.0554], ["Ga", 0.0022, 0.8362, 0.0558], ["Ga", 0.0006, 0.333, 0.0539], ["N", 0.0, 0.5, 0.0684], ["N", 0.1667, 0.8333, 0.0684], ["N", 0.0, 0.0, 0.0684], ["N", 0.1667, 0.3333, 0.0684], ["N", 0.3333, 0.6667, 0.0684], ["N", 0.3333, 0.1667, 0.0684], ["N", 0.5, 0.5, 0.0684], ["N", 0.6667, 0.8333, 0.0684], ["N", 0.5, 0.0, 0.0684], ["N", 0.6667, 0.3333, 0.0684], ["N", 0.8333, 0.6667, 0.0684], ["N", 0.8333, 0.1667, 0.0684], ["Ga", 0.0, 0.5, 0.1097], ["Ga", 0.1667, 0.8333, 0.1097], ["Ga", 0.0, 0.0, 0.1097], ["Ga", 0.1667, 0.3333, 0.1097], ["Ga", 0.3333, 0.6667, 0.1097], ["Ga", 0.3333, 0.1667, 0.1097], ["Ga", 0.5, 0.5, 0.1097], ["Ga", 0.6667, 0.8333, 0.1097], ["Ga", 0.5, 0.0, 0.1097], ["Ga", 0.6667, 0.3333, 0.1097], ["Ga", 0.8333, 0.6667, 0.1097], ["Ga", 0.8333, 0.1667, 0.1097], ["N", 0.1667, 0.6667, 0.1232], ["N", 0.3333, 1.0, 0.1232], ["N", 0.1667, 0.1667, 0.1232], ["N", 0.3333, 0.5, 0.1232], ["N", 0.5, 0.8333, 0.1232], ["N", 0.5, 0.3333, 0.1232], ["N", 0.6667, 0.6667, 0.1232], ["N", 0.8333, 1.0, 0.1232], ["N", 0.6667, 0.1667, 0.1232], ["N", 0.8333, 0.5, 0.1232], ["N", 0.0, 0.8333, 0.1232], ["N", 1.0, 0.3333, 0.1232], ["Ga", 0.1667, 0.6667, 0.1645], ["Ga", 0.3333, 1.0, 0.1645], ["Ga", 0.1667, 0.1667, 0.1645], ["Ga", 0.3333, 0.5, 0.1645], ["Ga", 0.5, 0.8333, 0.1645], ["Ga", 0.5, 0.3333, 0.1645], ["Ga", 0.6667, 0.6667, 0.1645], ["Ga", 0.8333, 1.0, 0.1645], ["Ga", 0.6667, 0.1667, 0.1645], ["Ga", 0.8333, 0.5, 0.1645], ["Ga", 0.0, 0.8333, 0.1645], ["Ga", 1.0, 0.3333, 0.1645], ["N", 0.0, 0.5, 0.178], ["N", 0.1667, 0.8333, 0.178], ["N", 0.0, 0.0, 0.178], ["N", 0.1667, 0.3333, 0.178], ["N", 0.3333, 0.6667, 0.178], ["N", 0.3333, 0.1667, 0.178], ["N", 0.5, 0.5, 0.178], ["N", 0.6667, 0.8333, 0.178], ["N", 0.5, 0.0, 0.178], ["N", 0.6667, 0.3333, 0.178], ["N", 0.8333, 0.6667, 0.178], ["N", 0.8333, 0.1667, 0.178], ["Ga", 0.0, 0.5, 0.2194], ["Ga", 0.1667, 0.8333, 0.2194], ["Ga", 0.0, 0.0, 0.2194], ["Ga", 0.1667, 0.3333, 0.2194], ["Ga", 0.3333, 0.6667, 0.2194], ["Ga", 0.3333, 0.1667, 0.2194], ["Ga", 0.5, 0.5, 0.2194], ["Ga", 0.6667, 0.8333, 0.2194], ["Ga", 0.5, 0.0, 0.2194], ["Ga", 0.6667, 0.3333, 0.2194], ["Ga", 0.8333, 0.6667, 0.2194], ["Ga", 0.8333, 0.1667, 0.2194], ["N", 0.1667, 0.6667, 0.2329], ["N", 0.3333, 1.0, 0.2329], ["N", 0.1667, 0.1667, 0.2329], ["N", 0.3333, 0.5, 0.2329], ["N", 0.5, 0.8333, 0.2329], ["N", 0.5, 0.3333, 0.2329], ["N", 0.6667, 0.6667, 0.2329], ["N", 0.8333, 1.0, 0.2329], ["N", 0.6667, 0.1667, 0.2329], ["N", 0.8333, 0.5, 0.2329], ["N", 0.0, 0.8333, 0.2329], ["N", 1.0, 0.3333, 0.2329], ["H", 0.3333, 1.0, 0.2544], ["H", 0.1667, 0.1667, 0.2544], ["H", 0.3333, 0.5, 0.2544], ["H", 0.5, 0.8333, 0.2544], ["H", 0.6667, 0.6667, 0.2544], ["H", 0.6667, 0.1667, 0.2544], ["H", 0.8333, 0.5, 0.2544], ["H", 0.0, 0.8333, 0.2544], ["H", 1.0, 0.3333, 0.2544], ["Er", 0.0048, 0.3352, 0.9333], ["Er", 0.8433, 0.999, 0.9345], ["O", 0.3671, 0.8398, 0.6823], ["O", 0.932, 0.8519, 0.7332], ["O", 0.5421, 0.2029, 0.9013], ["O", 0.7214, 0.9321, 0.7676], ["O", 0.2246, 0.519, 0.7258], ["O", 0.8346, 0.5777, 0.7401], ["Mg", 0.6907, 0.1573, 0.8955], ["O", 0.6681, 0.9769, 0.9049], ["Er", 0.3315, 0.595, 0.8721], ["Er", 0.4973, 0.3131, 0.9334], ["O", 0.4902, 0.6685, 0.9085], ["Mg", 0.8316, 0.48, 0.9336], ["O", 0.4293, 0.768, 0.7705], ["O", 0.678, 0.9855, 0.7071], ["Mg", 0.7895, 0.5924, 0.8259], ["O", 0.3395, 0.6841, 0.9591], ["O", 0.3305, 0.3023, 0.7366], ["O", 0.3214, 0.8848, 0.9128], ["Mg", 0.3034, 0.5734, 0.7642], ["Er", 0.6775, 0.8374, 0.8717], ["O", 0.1782, 0.5188, 0.9093], ["O", 0.2838, 0.1877, 0.9057], ["O", 0.1596, 0.5621, 0.8446], ["O", 0.0137, 0.1929, 0.6838], ["O", 0.3282, 0.6395, 0.6331], ["Mg", 0.3822, 0.475, 0.7143], ["O", 0.3245, 0.3643, 0.6793], ["O", 0.6684, 0.4961, 0.9109], ["O", 0.8305, 0.1529, 0.6337], ["Er", 0.4543, 0.2008, 0.7413], ["O", 0.6767, 0.5208, 0.6796], ["O", 0.8121, 0.7605, 0.8458], ["O", 0.3875, 0.069, 0.8404], ["O", 0.9691, 0.6595, 0.9164], ["Mg", 0.1617, 0.1611, 0.6502], ["Er", 0.9457, 0.7641, 0.8814], ["O", 0.4776, 0.985, 0.6317], ["O", 0.9903, 0.0054, 0.6332], ["Mg", 0.0673, 0.6338, 0.8216], ["Mg", 0.682, 0.6702, 0.6488], ["O", 0.6492, 0.0878, 0.8029], ["O", 0.9962, 0.4995, 0.9598], ["O", 0.9894, 0.2772, 0.8524], ["O", 0.5133, 0.5047, 0.6318], ["Mg", 0.1669, 0.1622, 0.9405], ["O", 0.1672, 0.0369, 0.6833], ["O", 0.9043, 0.5726, 0.7965], ["Er", 0.3387, 0.0462, 0.8842], ["O", 0.171, 0.3238, 0.6293], ["O", 0.648, 0.8285, 0.6355], ["O", 0.3323, 0.1582, 0.9614], ["Er", 0.8145, 0.9964, 0.6664], ["O", 0.679, 0.3533, 0.6342], ["Mg", 0.4665, 0.8183, 0.6472], ["Mg", 0.3296, 0.5248, 0.9395], ["O", 0.6225, 0.4174, 0.8332], ["Mg", 0.9213, 0.9474, 0.825], ["Er", 0.6964, 0.1184, 0.7586], ["Er", 0.5544, 0.2169, 0.8149], ["O", 0.1828, 0.3429, 0.9584], ["O", 0.9937, 0.45, 0.687], ["Er", 0.2012, 0.9928, 0.8168], ["O", 0.9886, 0.9136, 0.7898], ["O", 0.1551, 0.8571, 0.6303], ["O", 0.6914, 0.2187, 0.8543], ["Er", 0.3175, 0.989, 0.6569], ["Mg", 0.807, 0.1642, 0.8351], ["O", 0.0256, 0.7231, 0.6808], ["Mg", 0.8124, 0.4366, 0.7652], ["Mg", 0.9881, 0.8392, 0.6503], ["O", 0.8497, 0.1691, 0.9596], ["O", 0.1692, 0.8364, 0.9641], ["Mg", 0.5069, 0.8576, 0.9355], ["O", 0.5478, 0.6443, 0.7258], ["O", 0.7699, 0.9755, 0.8359], ["Er", 0.2008, 0.2305, 0.777], ["Er", 0.7492, 0.6706, 0.7136], ["O", 0.2235, 0.4226, 0.7896], ["Mg", 0.1773, 0.19, 0.7067], ["Er", 0.9956, 0.7469, 0.7653], ["Er", 0.0035, 0.3324, 0.6498], ["O", 0.879, 0.3126, 0.7521], ["O", 0.1163, 0.9593, 0.8637], ["Er", 0.0178, 0.3275, 0.7211], ["O", 0.4834, 0.4931, 0.9576], ["O", 0.2841, 0.3968, 0.8598], ["Er", 0.8631, 0.5258, 0.6589], ["O", 0.9906, 0.4952, 0.6292], ["O", 0.6255, 0.2801, 0.7691], ["Mg", 0.336, 0.9883, 0.9493], ["O", 0.6663, 0.8282, 0.9594], ["O", 0.8421, 0.672, 0.6302], ["O", 0.1686, 0.7956, 0.7343], ["O", 0.0481, 0.1624, 0.7436], ["Er", 0.1576, 0.6898, 0.9339], ["O", 0.8535, 0.3542, 0.9039], ["O", 0.911, 0.5705, 0.8568], ["O", 0.008, 0.0074, 0.9606], ["Mg", 0.1583, 0.3889, 0.8284], ["Er", 0.5111, 0.3327, 0.661], ["Mg", 0.3196, 0.8634, 0.7636], ["Er", 0.1712, 0.6674, 0.6992], ["Mg", 0.9101, 0.9744, 0.7575], ["O", 0.4797, 0.0153, 0.7426], ["Er", 0.1332, 0.1925, 0.8716], ["O", 0.1173, 0.1443, 0.8221], ["O", 0.6767, 0.3722, 0.9608], ["Mg", 0.0728, 0.8745, 0.7073], ["Mg", 0.5797, 0.8248, 0.7374], ["Mg", 0.5159, 0.0091, 0.7017], ["Mg", 0.9987, 0.447, 0.8715], ["Er", 0.649, 0.6586, 0.9313], ["O", 0.3351, 0.1307, 0.7827], ["O", 0.1817, 0.8036, 0.7966], ["O", 0.5052, 0.9983, 0.9612], ["O", 0.4976, 0.7498, 0.8452], ["Er", 0.6966, 0.3967, 0.8732], ["O", 0.4783, 0.1639, 0.6928], ["O", 0.0193, 0.1666, 0.9115], ["O", 0.8119, 0.8221, 0.9052], ["Er", 0.5835, 0.8699, 0.8065], ["O", 0.8222, 0.8138, 0.6767], ["O", 0.3363, 0.1732, 0.633], ["Mg", 0.3383, 0.4782, 0.6452]]}, "definitions": "The barrier for holes is the channel's valence edge less the insulator's, and that for electrons is the insulator's conduction edge less the channel's. By our own rule, the glass's valence edge passes over one filled level for every 20 anions, which in oxides usually puts it 0.2 to 0.7 eV under the highest, and with nitrogen can put it further. Its conduction edge passes over up to as many empty levels that are spread over fewer than ten atoms.", "run_times": ["r²SCAN and HSE06 on the channel's crystal in our DFT code (4 atoms): 11 s on 16 vCPUs (Intel Xeon).", "melt, quench and vibrations of the glass with PET-MAD, 6 runs (108 atoms): 2,392 to 3,002 s each on 4 vCPUs (AMD EPYC).", "r²SCAN relaxation of the glass in our DFT code, 6 runs (108 atoms): 88 to 420 s each on 16 vCPUs (AMD EPYC, Intel Xeon).", "levels of the glass in our DFT code, once with HSE06 and twice with dielectric-dependent PBE0, 6 runs (108 atoms): 273 to 500 s each on 16 vCPUs (AMD EPYC, Intel Xeon).", "melt and quench of the insulator on the channel with PET-MAD, 10 runs (294 atoms): 1,045 to 2,207 s each on 16 vCPUs (AMD EPYC).", "r²SCAN relaxation of the stack in our DFT code, 10 runs (384 atoms): 454 to 1,208 s each on 16 vCPUs (AMD EPYC, Intel Xeon)."]}